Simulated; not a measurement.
{"formula": "CaAu2Ga5", "space_group": "Immm", "property": "Mössbauer parameters", "of": {"nucleus": "197Au"}, "method": {"name": "r²SCAN", "program": "dft", "known_error": "Those of linear gold(I) were 11 to 38% too small, and those of square-planar gold(III) up to 1.9 mm/s off, most of all where the measured one is near zero."}, "notes": ["Spin–orbit coupling is left out, which can move the gradients at and beside Au. In our tests it moved some heavy elements' by next to nothing, and Bi's in Bi₂Se₃ by over half.", "The line was fitted to shifts from −1.47 to +2.45 mm/s, so one outside that range may be further off."], "structure": {"cell": {"a": 4.065, "b": 7.483, "c": 10.048}, "sites": [["Ca", "2a", 0, 0, 0], ["Au", "4j", 0.5, 0, 0.2404], ["Ga", "2d", 0.5, 0, 0.5], ["Ga", "8l", 0, 0.1891, 0.364]], "relaxed_in": "r²SCAN", "starting_structure": "a calculated one from the Alexandria database"}, "values": {"sites": {"Au": {"isomer_shift_mm_per_s": null, "quadrupole_splitting_mm_per_s": 1.14, "Vzz_1e21_V_per_m2": 10.0, "asymmetry": 0.66, "Vzz_axis": "along a"}}}, "ground_state": {"method": "r²SCAN", "program": "dft", "energy_above_hull_meV_per_atom": 80, "magnetic_order": "none"}, "notes_on_the_results": {"notes": ["The parameters are for atoms at rest. Velocities are for the γ ray of 77.3 keV. The splitting has the sign of eQVzz, for the ground level's tabulated quadrupole moment Q of +547 mb (Stone, IAEA, INDC(NDS)-0833, 2021).", "At Au the isomer shift comes out as +4.11 mm/s.", "By Löwdin's projections in the DFT code, Au's d orbitals hold 9.55 electrons, and dxy + dx²−y² − (dxz + dyz)/2 − dz² is −0.02, with z along the axis of Vzz. These counts move charge from anions to cations, so they compare only between sites with like neighbours, and to about 0.03 electron. A positive imbalance makes Vzz more positive, but uneven p orbitals, which aren't counted, often outweigh it.", "The isomer shift is against a source in Pt, from the density at the nucleus by a straight line that is fitted to the measured shifts of 12 sites. It misses those by nearly a fifth of their range, so the shift isn't given as a value."]}, "run_times": {"this_property": ["r²SCAN single point with electric field gradients (8 atoms, 2,560 k-points): 2.3 min on 4 vCPUs (Intel Xeon).", "r²SCAN single point with electric field gradients on a coarser k-mesh as a check (8 atoms, 1,536 k-points): 86 s on 4 vCPUs (Intel Xeon).", "r²SCAN single point (8 atoms, 576 k-points): 30 s on 4 vCPUs (AMD EPYC).", "Together these used 17 vCPU-minutes."]}}